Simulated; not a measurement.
{"formula": "CsTlZnCl4", "space_group": "P2_1/m", "property": "band gap", "method": {"name": "HSE06, without phonons or spin–orbit coupling, but for the values that name the coupling", "program": "dft", "known_error": "In our tests on ten halides of Tl or Pb, HSE06 without spin–orbit coupling missed the measured gap by 0.3 eV on average, either way."}, "notes": ["HSE06's band edges were sought on its k-mesh, at points where the ground state's bands lie at or near their edges, and where its own levels pointed to a narrower gap. So a place that symmetry doesn't fix is usually taken from those bands, and is only rough.", "The change that spin–orbit coupling makes to the gap is from HSE06 made self-consistent with it.", "In our tests on five halides of Tl or Pb, HSE06's gap with the coupling was 0.4 to 1.0 eV narrower than the measured one.", "Coordinates of k are in the reciprocal axes of the conventional cell."], "structure": {"cell": {"a": 6.401, "b": 7.076, "c": 9.503, "beta": 105.54}, "sites": [["Cs", "2e", 0.2535, 0.25, 0.3994], ["Tl", "2e", 0.6647, 0.25, 0.9785], ["Zn", "2e", 0.1148, 0.25, 0.7825], ["Cl", "2e", 0.1707, 0.25, 0.0304], ["Cl", "2e", 0.7617, 0.25, 0.6628], ["Cl", "4f", 0.2785, -0.0097, 0.7252]], "relaxed_in": "r²SCAN+rVV10", "starting_structure": "a calculated one from the Alexandria database"}, "values": {"band_gap_eV": 4.79, "gap_type": "indirect", "valence_top_at": "zone-boundary point k = (0.5, 0, −0.5)", "conduction_bottom_at": "near k = (0.5, 0.32, −0.49)", "least_direct_gap_eV": 4.83, "least_direct_gap_at": "near k = (0.5, 0.32, −0.49)", "band_gap_with_spin_orbit_eV": 4.48, "gap_type_with_spin_orbit": "indirect, but nearly direct", "least_direct_gap_with_spin_orbit_eV": 4.5}, "ground_state": {"method": "r²SCAN+rVV10", "program": "dft", "energy_above_hull_meV_per_atom": 0, "band_gap_eV": 4.19, "band_gap_with_spin_orbit_eV": 3.86, "magnetic_order": "none"}, "notes_on_the_results": {"notes": ["At their nearest, the two edges' k-points lie 0.28 Å⁻¹ apart."]}, "run_times": {"this_property": ["HSE06 single point with band energies, 2 runs (14 atoms, 12 k-points): 11 s (bands at 3 k-points) and 14 s (bands at 7 k-points) on 16 vCPUs (AMD EPYC).", "HSE06+SOC single point with band energies (14 atoms, 12 k-points, bands at 3 k-points): 78 s on 16 vCPUs (AMD EPYC).", "Together these used 27 vCPU-minutes."]}}